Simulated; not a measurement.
{"formula": "Ti7Rh", "space_group": "Immm", "property": "Bader charges", "method": {"name": "r²SCAN, with Bader's analysis of the density", "program": "our DFT code", "known_error": "In our tests on over 100 crystals, our DFT code's and VASP's mean charges of an element differed by 0.01 e in the median, and by about 0.3 e at most, in perchlorates, where our DFT code's match a calculation with all the electrons."}, "notes": ["Sites are numbered by element in the order of the structure's list, and are given only where an element's atoms differ by 0.05 e or more.", "A Bader charge is not an oxidation state: in a salt it's usually smaller, and in an alloy it also counts how the atoms share the space.", "Our own script averages the atoms' charges, and gives any maximum of the density on a bond between two like atoms of a non-metal or metalloid to those atoms.", "Electrons between the atoms, as in an electride, count as an atom's unless the density has a maximum there."], "caution": "The crystal's structure or ground state is in some doubt; see the notes after the results.", "values": {"mean_charges_e": {"Ti": 0.31, "Rh": -2.16}, "charges_of_unlike_sites_e": {"Ti1": 0.97, "Ti2": -0.11, "Ti3": 0.28, "Ti4": 0.42}, "mean_basin_volumes_Å3": {"Ti": 15.4, "Rh": 24.1}}, "structure": {"cell": {"a": 3.091, "b": 4.525, "c": 18.902}, "sites": [["Ti", "2a", 0, 0, 0], ["Ti", "4i", 0, 0, 0.2644], ["Ti", "4j", 0.5, 0, 0.1312], ["Ti", "4j", 0.5, 0, 0.3894], ["Rh", "2c", 0.5, 0.5, 0]], "relaxed_in": "r²SCAN", "starting_structure": "a calculated one from the Alexandria database"}, "ground_state": {"method": "r²SCAN", "program": "our DFT code", "energy_above_hull_meV_per_atom": 48, "magnetic_order": "antiferromagnetic"}, "notes_on_the_results": {"notes": ["The remaining notes are on the crystal's structure and ground state.", "Only some starts reach its moments, and DFT often gives such a metal moments that the real one lacks, so this one's may not be real."]}, "run_times": {"this_property": ["Our DFT code, r²SCAN single point with Bader charges (16 atoms, 400 k-points, spin-polarised): 2.2 min on 16 vCPUs (AMD EPYC)."]}}